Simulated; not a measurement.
{"formula": "YCu3Co4O12", "space_group": "Im-3", "property": "orbital make-up of the electronic states", "method": {"name": "r²SCAN+U (U = 3 eV on Cu and 2.3 eV on Co), with Löwdin's projections of the states", "program": "our DFT code", "known_error": "In our tests on eleven compounds of Cr to Ni, VASP's U, which acts on other orbitals than our DFT code's, gave the d states 1 to 9 points more of the valence edge, in one made the lowest empty state another band's, and moved the d states' centre up by up to 0.4 eV and the anion's p down by up to 0.6 in the five where those were compared, while another choice of orbitals often changes a share by 10 to 60% of itself."}, "notes": ["Our DFT code projects the states on free atoms' orbitals, made orthogonal by Löwdin's method, and our own script averages over energy, so counts and shares are approximate.", "A shell's centre is the mean energy of the middle 80% of its filled states, over all its element's atoms, and its marks are the means around their 10% and 90% points. Its count includes its share of the bonds, so a formally empty shell has one too.", "What a shell has below the lowest energy that is counted, as in the 2s bands of N, O and F, is left out, so its count can be short.", "Energies are from the valence-band top, and states are counted down to −12 eV. A shell may have gaps between its marks, so its centre is a mean and needn't be a level. Weight in a distant band can pull a mark far out, and the centre too.", "The U lowers the filled states of the shell that it acts on and raises the empty ones, so these figures depend on its size.", "The shares of the highest filled and the lowest empty state are means over any states that are degenerate with them. Those within 0.3 eV can differ, since a flatter band nearby can outweigh that state.", "The rest of the states lies in shells that aren't named, such as most elements' outer s, or in no orbital, as between the atoms. Most metals' empty p shells aren't projected on, so their neighbours' counts and shares take in part of that weight.", "The d shell of Y is wide enough to take in part of the neighbours' states, so its weight in the filled states can be too high.", "The remaining notes are on the crystal's structure and ground state.", "In a compound of low-spin Fe, Co or Ni without moments, the gap in r²SCAN+U can be too wide as well as too narrow."], "values": {"filled_shells": {"Y 4d": {"electrons_per_atom": 1.1, "centre_eV": -3.46, "lower_mark_eV": -6.4, "upper_mark_eV": -0.7}, "Cu 3d": {"electrons_per_atom": 9.1, "centre_eV": -4.04, "lower_mark_eV": -6.1, "upper_mark_eV": -2.1}, "Co 3d": {"electrons_per_atom": 7.1, "centre_eV": -2.58, "lower_mark_eV": -5.5, "upper_mark_eV": -0.4}, "O 2p": {"electrons_per_atom": 5.0, "centre_eV": -3.46, "lower_mark_eV": -6.3, "upper_mark_eV": -0.6}}, "shares_within_0.3_eV_of_the_valence_band_top_percent": {"O 2p": 61, "Co 3d": 36, "Y 4d": 1, "Cu 3d": 1, "the rest": 1}, "shares_within_0.3_eV_of_the_conduction_band_bottom_percent": {"O 2p": 42, "Cu 3d": 32, "Co 3d": 18, "Y 4d": 1, "the rest": 7}, "shares_of_the_highest_filled_state_percent": {"O 2p": 58, "Co 3d": 38, "Y 4d": 2, "Cu 3d": 1, "the rest": 1}, "shares_of_the_lowest_empty_state_percent": {"Co 3d": 34, "Cu 3d": 29, "O 2p": 26, "Y 4d": 1, "the rest": 10}}, "structure": {"cell": {"a": 7.092}, "sites": [["Y", "2a", 0, 0, 0], ["Cu", "6b", 0, 0.5, 0.5], ["Co", "8c", 0.25, 0.25, 0.25], ["O", "24g", 0, 0.1733, 0.3045]], "relaxed_in": "r²SCAN+U (U = 3 eV on Cu and 2.3 eV on Co)", "starting_structure": "a calculated one from the Materials Project"}, "ground_state": {"method": "r²SCAN+U", "program": "our DFT code", "energy_above_hull_meV_per_atom": 36, "magnetic_order": "none"}, "run_times": {"this_property": ["Our DFT code, r²SCAN+U single point with density of states (20 atoms, 6×6×6 k-mesh, 11×11×11 k-mesh for the density of states): 18 s on 16 vCPUs (AMD EPYC)."]}}